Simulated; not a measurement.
{"material": "Mo3NiB3", "space_group": "Cmcm (63)", "method": "Plane-wave PAW DFT in our DFT code, on a perfect, fully ordered crystal, which may really be disordered, or stable only at another pressure or temperature. The main method, r²SCAN, relaxed it at 0 K within its space group, and searched its primitive cell for a lower electronic or magnetic state. Its Fermi surface is in r²SCAN, PBEsol, LAK (the meta-GGA of Lebeda, Aschebrock and Kümmel), HSE06 and r²SCAN with spin–orbit coupling, all from that structure and any moments, with no further search. Spin–orbit coupling is left out unless it's named. The interpolated bands were cut into sheets at a row of energies, for a thermal mean at 295 K, and Chambers's formula was summed over the electrons' semiclassical orbits on them, without magnetic breakdown. Except in any section on phonons, the scattering isn't calculated. Every state is assumed to have either the same mean free path λ or the same relaxation time, whose size then cancels from the weak-field Hall coefficient. In r²SCAN, PBEsol, LAK, HSE06 and r²SCAN with spin–orbit coupling the sheets are the program's coarser ones, since the run with the usual ones failed. The Hall tensors for assumed scattering in r²SCAN, PBEsol, LAK, HSE06 and r²SCAN with spin–orbit coupling, at 295 K, and any bands' parts of them, come instead from further runs, in which our own code summed the weak-field limit of Chambers's formula over the sheets' triangles, with no orbits. Those sheets were cut at the usual accuracy, though in r²SCAN, LAK, HSE06 and r²SCAN with spin–orbit coupling without the program's optional refinement.", "definitions": "The Hall tensor R is that of E = (R B) × J, and is negative for electrons. Its mean is a third of its trace. The Hall density is 1/|eR|, from that mean, and counts the carriers only for a single round pocket. ρλ is the resistivity times an equal path, and its mean is that of the mean conductivity. The Hall mobility is the size of the mean R over the mean resistivity, so in an anisotropic metal it mixes directions. It's left out where the anisotropy is extreme, or puts it above the mobility for every choice of axes. The ballistic conductance is per area of the named plane. x lies along a, y in the plane of a and b, and z at right angles to both.", "tests": "Our tests, as shares of a Hall tensor's largest component (or of 0.5e-10 m³/C, if that is more), for assumed scattering: in the main method, finer meshes and sheets moved about 4,000 metals' tensors at 0 K by a median 0.3%, about one in 100 by over 10%, and the worst by 56%. Our own sum over the triangles stands in for the orbits where the usual sheets failed, where ρλ differs over tenfold between directions, or where the tensors at 0 and 295 K lie very far apart. In PBEsol, VASP with BoltzTraP2 repeated 131 cells of up to 8 atoms within a median 2.5% for equal paths and 5% for equal times, though a tenth were over about 20% off, and the worst 73%. The finer settings moved the mean transverse magnetoresistance at 100 T nm by a median 0.3% of itself and up to 20%, where it's over 0.001%. HSE06's k-mesh is twice as coarse as the others', and neither it nor the phonons' meshes were tested.", "lab_check": "Our Hall coefficients missed their lab check, which was fixed beforehand for equal paths. In 15 nonmagnetic compounds at room temperature, two of them silicides and none an aluminide, the main method's differed from the measured ones by a median 59%, with one sign wrong, and 5 of 14 elements' signs were wrong too. For equal times the compounds' differed by 57%, with no sign wrong. With the phonons' own scattering they differed by 39%, with no sign wrong, in the 14 that gave a value. Most of the measurements are of films or were read off figures, and three doubtful ones were left out. Other studies of three of our worst misses, which we looked for only afterwards, differ from those used by up to tenfold and lie nearer to ours, so these figures may overstate our errors up to twofold.", "doubts": ["Some of these results are doubtful; see the notes after them."], "with_the_phonons'_scattering": "Its phonons weren't calculated, so its stability is unchecked too.", "Hall_coefficient_at_295_K_for_assumed_scattering_1e-10_m3_C": {"r²SCAN": {"equal_mean_free_paths": {"field along a": -2.75, "field along b": -0.725, "field along c": -3.42, "mean": -2.3}, "equal_relaxation_times": {"field along a": -2.83, "field along b": -1.84, "field along c": -4.57, "mean": -3.08}}, "PBEsol": {"equal_mean_free_paths": {"field along a": -2.27, "field along b": -0.445, "field along c": -3.02, "mean": -1.91}, "equal_relaxation_times": {"field along a": -2.52, "field along b": -1.7, "field along c": -4.33, "mean": -2.85}}, "LAK": {"equal_mean_free_paths": {"field along a": -3.18, "field along b": -1.14, "field along c": -3.53, "mean": -2.62}, "equal_relaxation_times": {"field along a": -3.1, "field along b": -2.01, "field along c": -4.55, "mean": -3.22}}, "HSE06": {"equal_mean_free_paths": {"field along a": -3.66, "field along b": -0.94, "field along c": -3.15, "mean": -2.58}, "equal_relaxation_times": {"field along a": -3.5, "field along b": -2.1, "field along c": -4.49, "mean": -3.36}}, "r²SCAN with spin–orbit coupling": {"equal_mean_free_paths": {"field along a": -2.66, "field along b": -0.469, "field along c": -3.34, "mean": -2.15}, "equal_relaxation_times": {"field along a": -2.92, "field along b": -1.63, "field along c": -4.41, "mean": -2.99}}}, "its_mean_for_equal_paths": {"sign": "All 5 methods with a value have it negative, though they share that assumption.", "range_across_methods_1e-10_m3_C": 0.71, "as_percent_of_their_mean_size": 31.0}, "from_that_mean": {"r²SCAN": {"sign": "as of electrons", "Hall_density_1e22_per_cm3": 2.72, "Hall_density_per_atom": 0.278, "Hall_mobility_for_each_nm_of_path_cm2_V_s": 1.59}, "PBEsol": {"sign": "as of electrons", "Hall_density_1e22_per_cm3": 3.27, "Hall_density_per_atom": 0.335, "Hall_mobility_for_each_nm_of_path_cm2_V_s": 1.33}, "LAK": {"sign": "as of electrons", "Hall_density_1e22_per_cm3": 2.38, "Hall_density_per_atom": 0.244, "Hall_mobility_for_each_nm_of_path_cm2_V_s": 1.82}, "HSE06": {"sign": "as of electrons", "Hall_density_1e22_per_cm3": 2.42, "Hall_density_per_atom": 0.248, "Hall_mobility_for_each_nm_of_path_cm2_V_s": 1.74}, "r²SCAN with spin–orbit coupling": {"sign": "as of electrons", "Hall_density_1e22_per_cm3": 2.9, "Hall_density_per_atom": 0.297, "Hall_mobility_for_each_nm_of_path_cm2_V_s": 1.45}}, "by_band_in_r²SCAN_for_equal_paths": {"about": "The bands near the Fermi level, upwards in energy, but for those with next to no part. Two that a screw axis sticks together on a face of the zone count as one.", "bands": [{"percent_of_the_conductivity": 75.7, "part_of_the_mean_Hall_coefficient_1e-10_m3_C": -0.303}, {"percent_of_the_conductivity": 23.9, "part_of_the_mean_Hall_coefficient_1e-10_m3_C": -1.86}, {"percent_of_the_conductivity": 0.4, "part_of_the_mean_Hall_coefficient_1e-10_m3_C": -0.133}]}, "magnetoresistance": {"about": "The rise of the resistivity in a field, in % and to no finer than 0.001, for equal paths. It depends only on the field times the path. A mean is over fields and currents along x, y and z. These values have no lab check.", "transverse_mean": {"r²SCAN": {"100 T nm": 2.2, "1000 T nm": 43.0}, "PBEsol": {"100 T nm": 2.2, "1000 T nm": 42.0}, "LAK": {"100 T nm": 2.1, "1000 T nm": 43.0}, "HSE06": {"100 T nm": 1.8, "1000 T nm": 40.0}, "r²SCAN with spin–orbit coupling": {"100 T nm": 2.6, "1000 T nm": 52.0}}, "longitudinal_mean": {"r²SCAN": {"100 T nm": 0.98, "1000 T nm": 18.0}, "PBEsol": {"100 T nm": 0.98, "1000 T nm": 18.0}, "LAK": {"100 T nm": 0.97, "1000 T nm": 18.0}, "HSE06": {"100 T nm": 0.76, "1000 T nm": 15.0}, "r²SCAN with spin–orbit coupling": {"100 T nm": 0.81, "1000 T nm": 15.0}}, "in_r²SCAN_at_100_T_nm": {"field along x": {"current along x": 1.1, "current along y": 2.4, "current along z": 2.2}, "field along y": {"current along x": 1.7, "current along y": 0.87, "current along z": 1.6}, "field along z": {"current along x": 2.1, "current along y": 3.2, "current along z": 0.97}}}, "Fermi_surface": {"r²SCAN": {"rho_lambda_1e-16_ohm_m2": {"along a": 15.4, "along b": 13.3, "along c": 14.7, "mean": 14.4}, "mean_speed_1e5_m_s": 4.36, "ballistic_conductance_1e15_S_m2": {"(001)": 0.49, "(100)": 0.488, "(010)": 0.529, "(110)": 0.503, "(101)": 0.491, "(011)": 0.538, "(111)": 0.503}}, "PBEsol": {"rho_lambda_1e-16_ohm_m2": {"along a": 15.5, "along b": 13.3, "along c": 14.6, "mean": 14.4}, "mean_speed_1e5_m_s": 4.12, "ballistic_conductance_1e15_S_m2": {"(001)": 0.494, "(100)": 0.489, "(010)": 0.53, "(110)": 0.503, "(101)": 0.49, "(011)": 0.539, "(111)": 0.503}}, "LAK": {"rho_lambda_1e-16_ohm_m2": {"along a": 15.3, "along b": 13.4, "along c": 14.8, "mean": 14.4}, "mean_speed_1e5_m_s": 4.42, "ballistic_conductance_1e15_S_m2": {"(001)": 0.487, "(100)": 0.49, "(010)": 0.528, "(110)": 0.507, "(101)": 0.493, "(011)": 0.538, "(111)": 0.506}}, "HSE06": {"rho_lambda_1e-16_ohm_m2": {"along a": 15.9, "along b": 13.7, "along c": 15.1, "mean": 14.8}, "mean_speed_1e5_m_s": 5.43, "ballistic_conductance_1e15_S_m2": {"(001)": 0.473, "(100)": 0.469, "(010)": 0.515, "(110)": 0.486, "(101)": 0.474, "(011)": 0.524, "(111)": 0.486}}, "r²SCAN with spin–orbit coupling": {"rho_lambda_1e-16_ohm_m2": {"along a": 15.5, "along b": 13.6, "along c": 15.5, "mean": 14.8}, "mean_speed_1e5_m_s": 4.3, "ballistic_conductance_1e15_S_m2": {"(001)": 0.465, "(100)": 0.481, "(010)": 0.515, "(110)": 0.495, "(101)": 0.482, "(011)": 0.521, "(111)": 0.494}}}, "at_0_K": {"Hall_coefficient_1e-10_m3_C": {"r²SCAN": {"equal_mean_free_paths": {"field along a": -3.35, "field along b": -0.411, "field along c": -3.54, "mean": -2.43}, "equal_relaxation_times": {"field along a": -2.76, "field along b": -1.77, "field along c": -4.55, "mean": -3.03}}}, "largest_change_of_a_component_with_finer_meshes_and_sheets_in_r²SCAN": {"equal_mean_free_paths": {"1e-10_m3_C": 0.033, "percent_of_the_largest_component": 0.9}, "equal_relaxation_times": {"1e-10_m3_C": 0.021, "percent_of_the_largest_component": 0.5}}}, "copper_calculated_likewise": {"Hall_coefficient_at_295_K_1e-10_m3_C": {"with_the_phonons'_scattering": {"r²SCAN": -0.399, "PBEsol": -0.389, "RPBE": -0.477}, "equal_mean_free_paths": {"r²SCAN": -0.357, "PBEsol": -0.358, "LAK": -0.35, "HSE06": -0.375}, "equal_relaxation_times": {"r²SCAN": -0.452, "PBEsol": -0.453, "LAK": -0.444, "HSE06": -0.472}}, "transverse_magnetoresistance_at_100_T_nm_percent": {"r²SCAN": 0.027, "PBEsol": 0.027, "LAK": 0.027, "HSE06": 0.028}}, "structure_in_r²SCAN": {"conventional_cell": {"lengths_A": [3.1765, 8.4116, 10.7294], "angles_deg": [90.0, 90.0, 90.0]}, "primitive_vectors_A": [[1.5882, -4.2058, 0.0], [1.5882, 4.2058, 0.0], [0.0, 0.0, 10.7294]], "fractional_sites": [["Mo", 0.9993, 0.0007, 0.25], ["Mo", 0.0007, 0.9993, 0.75], ["Mo", 0.7131, 0.2869, 0.1085], ["Mo", 0.2869, 0.7131, 0.6085], ["Mo", 0.7131, 0.2869, 0.3915], ["Mo", 0.2869, 0.7131, 0.8915], ["Ni", 0.0, 0.0, 0.0], ["Ni", 0.0, 0.0, 0.5], ["B", 0.2936, 0.7064, 0.25], ["B", 0.7064, 0.2936, 0.75], ["B", 0.5878, 0.4122, 0.6039], ["B", 0.4122, 0.5878, 0.1039], ["B", 0.5878, 0.4122, 0.8961], ["B", 0.4122, 0.5878, 0.3961]]}, "notes_on_the_results": {"doubts": ["In HSE06 the program warned of a possible lower state, with a gap or unpaired spins, though true metals can get that warning too. None was searched for."]}, "run_times": ["r²SCAN relaxation of the crystal, with a search for lower electronic states, in our DFT code (14 atoms): 496 s on 32 vCPUs (AMD EPYC 9755).", "r²SCAN Fermi sheets at 295 K, with their orbits in a magnetic field, in our DFT code, in which at least one calculation stopped for want of memory: 191 s on 16 vCPUs (AMD EPYC).", "r²SCAN Fermi sheets at 295 K, with their orbits in a magnetic field, in our DFT code (14 atoms): 85 s on 16 vCPUs (AMD EPYC).", "r²SCAN Fermi sheets at 0 K, with their orbits in a magnetic field, in our DFT code, 2 runs (14 atoms): 101 to 206 s each on 16 vCPUs (AMD EPYC 9755, Intel Xeon).", "PBEsol Fermi sheets at 295 K, with their orbits in a magnetic field, in our DFT code, in which at least one calculation stopped for want of memory: 168 s on 16 vCPUs (Intel Xeon).", "PBEsol Fermi sheets at 295 K, with their orbits in a magnetic field, in our DFT code (14 atoms): 227 s on 16 vCPUs (Intel Xeon).", "LAK Fermi sheets at 295 K, with their orbits in a magnetic field, in our DFT code, in which at least one calculation stopped for want of memory: 122 s on 16 vCPUs (AMD EPYC).", "LAK Fermi sheets at 295 K, with their orbits in a magnetic field, in our DFT code (14 atoms): 97 s on 16 vCPUs (Intel Xeon).", "HSE06 Fermi sheets at 295 K, with their orbits in a magnetic field, in our DFT code, in which at least one calculation stopped for want of memory: 842 s on 16 vCPUs (Intel Xeon).", "HSE06 Fermi sheets at 295 K, with their orbits in a magnetic field, in our DFT code (14 atoms): 166 s on 16 vCPUs (AMD EPYC 9755).", "r²SCAN with spin–orbit coupling Fermi sheets at 295 K, with their orbits in a magnetic field, in our DFT code, in which at least one calculation stopped for want of memory: 1,299 s on 16 vCPUs (AMD EPYC 9755).", "r²SCAN with spin–orbit coupling Fermi sheets at 295 K, with their orbits in a magnetic field, in our DFT code (14 atoms): 93 s on 16 vCPUs (AMD EPYC 9R45).", "r²SCAN Fermi sheets at 295 K, for the sum over their triangles, in our DFT code (14 atoms): 63 s on 16 vCPUs (AMD EPYC).", "PBEsol Fermi sheets at 295 K, for the sum over their triangles, in our DFT code, 2 runs (14 atoms): 71 to 458 s each on 16 vCPUs (Intel Xeon).", "LAK Fermi sheets at 295 K, for the sum over their triangles, in our DFT code (14 atoms): 160 s on 16 vCPUs (Intel Xeon).", "HSE06 Fermi sheets at 295 K, for the sum over their triangles, in our DFT code (14 atoms): 146 s on 16 vCPUs (AMD EPYC).", "r²SCAN with spin–orbit coupling Fermi sheets at 295 K, for the sum over their triangles, in our DFT code, in which at least one calculation stopped for want of memory: 235 s on 16 vCPUs (AMD EPYC).", "r²SCAN with spin–orbit coupling Fermi sheets at 295 K, for the sum over their triangles, in our DFT code (14 atoms): 135 s on 32 vCPUs (AMD EPYC)."]}